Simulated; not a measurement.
{"formula": "Li2GeSeS2", "space_group": "Cmc2_1", "property": "electric field gradients and quadrupole couplings", "method": {"name": "r²SCAN", "program": "dft", "known_error": "In our tests on 74 crystals, 83 quadrupole couplings of various elements lay typically 10% from the measured ones, and within 25% four times in five, though small ones can be far off."}, "notes": ["The gradients are for atoms at rest. Vzz is the tensor's principal value of largest size. A coupling is the size of eQVzz/h, for the isotope's tabulated quadrupole moment Q (Stone, IAEA, INDC(NDS)-0833, 2021).", "The remaining notes are on the crystal's structure and ground state.", "The gap in r²SCAN is typically 20 to 30% too narrow, by our tests."], "values": {"sites": {"Li": {"Vzz_1e21_V_per_m2": 0.107, "asymmetry": 0.19, "Vzz_axis": "towards a neighbouring Se", "isotope": "7Li", "quadrupole_coupling_size_MHz": 0.103, "highest_NQR_line_MHz": 0.052}, "Ge": {"Vzz_1e21_V_per_m2": -9.01, "asymmetry": 0.78, "isotope": "73Ge", "quadrupole_coupling_size_MHz": 42.7, "highest_NQR_line_MHz": 6.75}, "Se": {"Vzz_1e21_V_per_m2": -37.3, "asymmetry": 0.62}, "S": {"Vzz_1e21_V_per_m2": 17.0, "asymmetry": 0.03, "isotope": "33S", "quadrupole_coupling_size_MHz": 28.5, "highest_NQR_line_MHz": 14.3}}}, "structure": {"cell": {"a": 11.779, "b": 6.89, "c": 6.373}, "sites": [["Li", "8b", 0.1749, 0.147, 0], ["Ge", "4a", 0, 0.3264, 0.4666], ["Se", "4a", 0, 0.3407, 0.8505], ["S", "8b", 0.1569, 0.1846, 0.3755]], "relaxed_in": "r²SCAN", "starting_structure": "a calculated one, made by putting other elements into a structure from the Materials Project or the Crystallography Open Database and relaxing it with the learned potential PET-OMat"}, "ground_state": {"method": "r²SCAN", "program": "dft", "energy_above_hull_meV_per_atom": 0, "magnetic_order": "none"}, "run_times": {"this_property": ["r²SCAN single point with electric field gradients (12 atoms, 160 k-points): 21 s on 4 vCPUs (Intel Xeon)."]}}